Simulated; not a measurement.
{"formula": "C", "space_group": "Fd-3m", "property": "an insulator's quasiparticle gap, as photoemission measures it", "method": {"name": "G₀W₀, starting from the crystal as relaxed in r²SCAN", "program": "dft", "settings": {"start": "r²SCAN"}, "as_run": ["G₀W₀ from r²SCAN, by the DFT code, on the structure that r²SCAN relaxed in the DFT code, with the screening's full dependence on frequency and without spin–orbit coupling or phonons."], "by_quantity": ["band gap, least direct gap: G₀W₀ from r²SCAN"], "in_general": "One step of many-body perturbation theory corrects a starting functional's band edges for screened exchange and correlation. Excitons, phonons and spin–orbit coupling, which usually lower absorption edges, are left out. Started from r²SCAN it averaged 0.1 eV above 24 simple solids' measured gaps, and started from HSE06 0.3, scattering by 0.2. From r²SCAN, shallow filled d levels left gaps too narrow, by 1.4 eV in CuCl and 0.5 in ZnO, probably partly because our basis is incomplete. The DFT code calculates the quasiparticle levels. Our own scripts extrapolate them in plane waves and k-points, interpolate the corrections onto the crystal's denser bands, and for heavy atoms may estimate spin–orbit coupling from its effect in r²SCAN."}, "notes": ["G₀W₀ from r²SCAN, by the DFT code, on the structure that r²SCAN relaxed in the DFT code, with the screening's full dependence on frequency and without spin–orbit coupling or phonons."], "values": {"band_gap_by_G₀W₀_from_r²SCAN_in_eV": 5.76, "least_direct_gap_by_G₀W₀_from_r²SCAN_in_eV": 7.6, "excess_of_the_least_direct_gap_over_the_band_gap_by_G₀W₀_from_r²SCAN_in_eV": 1.84}, "structure": {"origin_choice": 2, "cell": {"a": 3.56}, "sites": [["C", "8a", 0.125, 0.125, 0.125]], "relaxed_in": "r²SCAN", "starting_structure": "a measured one from the Crystallography Open Database"}, "notes_on_the_results": {"notes": ["Band gap by G₀W₀: 5.76 eV, indirect, from Γ to a point near k = (0.75, 0, 0). The least direct gap is 7.60 eV, at Γ. Here k is in the reciprocal axes of the conventional cell.", "In r²SCAN, G₀W₀'s two edge states lie 4.37 eV apart. With bare exact exchange in place of r²SCAN's exchange and correlation they would lie 12.0 eV apart, so screening takes back 6.3 eV. The quasiparticles' weights Z are 0.84 at the top and 0.85 at the bottom.", "Convergence: 512 k-points, with the screening and the empty bands cut off at 100 eV, give an unconverged 5.42 eV. Extrapolating the mesh, from 216 and 512 points, changes that by +0.01 eV. Extrapolating the basis, by runs with harder PAW files and cutoffs of up to 600 eV on a coarser mesh, changes it by +0.33 eV. The numerical error is about ±0.06 eV, mostly from the basis."], "on_the_method": {"caveats": ["The numerical error is about ±0.06 eV, mostly from the basis."], "uncertainty_of_the_calculation": {"band gap": "0.06 eV"}}}, "run_times": {"this_calculation": ["G₀W₀@r²SCAN quasiparticle energies with their ground state, 6 runs (2 atoms): from 1 s (3×3×3 k-mesh, 30 bands, 100 eV screening cutoff) to 11 s (3×3×3 k-mesh, 381 bands, 600 eV screening cutoff) on 4 vCPUs (Intel Xeon), summing to 37 s.", "r²SCAN single point with band energies (2 atoms, 9×9×9 k-mesh, bands at 12 k-points): 1 s on 4 vCPUs (Intel Xeon).", "Together these used 2.5 vCPU-minutes."]}}